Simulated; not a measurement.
{"formula": "CaUBr6", "space_group": "C2/c", "property": "Bader charges", "method": {"name": "r²SCAN+rVV10, with Bader's analysis of the density", "program": "our DFT code", "known_error": "In our tests on over 100 crystals, our DFT code's and VASP's mean charges of an element differed by 0.01 e in the median, and by about 0.3 e at most, in perchlorates, where our DFT code's match a calculation with all the electrons."}, "notes": ["A Bader charge is not an oxidation state: in a salt it's usually smaller, and in an alloy it also counts how the atoms share the space.", "Our own script averages the atoms' charges, and gives any maximum of the density on a bond between two like atoms of a non-metal or metalloid to those atoms.", "The values leave out spin–orbit coupling.", "The remaining notes are on the crystal's structure and ground state.", "A partly filled 5f shell has several states in r²SCAN, and a calculation can end in one that is up to 0.1 eV per atom above the lowest, with another gap and another ranking of the magnetic orders.", "The ground state's moments on uranium are the spins alone, without the orbital moments that spin–orbit coupling brings. The real moments on uranium, and their order, may be quite different, or they may vanish.", "r²SCAN puts the filled 5f levels of uranium too high and the empty ones too low, so the real gap may be much wider than r²SCAN's, as it was by 1.5 to 2 eV in our tests of three dioxides.", "With spin–orbit coupling a gap in r²SCAN+rVV10 is usually too narrow, so it needn't be nearer the real one than the gap without.", "r²SCAN+rVV10 can choose the wrong magnetic order, or give one to a crystal that really has none."], "caution": "The crystal's structure or ground state is in some doubt; see the notes after the results.", "structure": {"cell": {"a": 7.174, "b": 12.389, "c": 12.951, "beta": 100.66}, "sites": [["Ca", "4e", 0, 0.0835, 0.25], ["U", "4e", 0, 0.4165, 0.25], ["Br", "8f", 0.1067, 0.2556, 0.1222], ["Br", "8f", 0.1233, 0.425, 0.6259], ["Br", "8f", 0.1393, 0.0791, 0.6242]], "relaxed_in": "r²SCAN+rVV10", "starting_structure": "a guess, made by putting other elements into another crystal's structure, and relaxing or resizing it with learned potentials"}, "values": {"mean_charges_e": {"Ca": 1.56, "U": 2.22, "Br": -0.63}, "mean_basin_volumes_Å3": {"Ca": 13.6, "U": 20.0, "Br": 40.7}}, "ground_state": {"method": "r²SCAN+rVV10", "program": "our DFT code", "energy_above_hull_meV_per_atom": 13, "magnetic_order": "ferromagnetic", "kind_of_order_is_decided_in_this_method": false}, "notes_on_the_results": {"notes": ["The remaining notes are on the crystal's structure and ground state.", "The magnetic order is undecided, since the lowest states are too close to rank with confidence."]}, "run_times": {"this_property": ["Our DFT code, r²SCAN+rVV10 single point with Bader charges (16 atoms, 75 k-points, spin-polarised): 1.8 min on 16 vCPUs (Intel Xeon)."]}}